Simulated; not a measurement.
{"formula": "TlBiCu2Cl6", "space_group": "R-3", "property": "band gap", "method": {"name": "HSE06, without phonons or spin–orbit coupling, but for the values that name the coupling", "program": "dft", "known_error": "In our tests on ten halides of Tl or Pb, HSE06 without spin–orbit coupling missed the measured gap by 0.3 eV on average, either way."}, "notes": ["The change that spin–orbit coupling makes to the gap is from HSE06 made self-consistent with it.", "In our tests on five halides of Tl or Pb, HSE06's gap with the coupling was 0.4 to 1.0 eV narrower than the measured one.", "Coordinates of k are in the reciprocal axes of the conventional cell.", "The remaining notes are on the crystal's structure and ground state.", "r²SCAN binds monovalent Cu in halides too weakly against divalent Cu and the metal, by 0.3 to 0.5 eV for each Cu atom in our tests against measurement. So it makes the real CuCl, CuBr and CuI unstable, and halides with less Cu too stable."], "values": {"band_gap_eV": 3.34, "gap_type": "indirect", "valence_top_at": "zone-boundary point k = (0, 0.5, 1)", "conduction_bottom_at": "Γ", "least_direct_gap_eV": 3.42, "least_direct_gap_at": "zone-boundary point k = (0, 0.5, 1)", "band_gap_with_spin_orbit_eV": 2.34, "least_direct_gap_with_spin_orbit_eV": 2.45}, "structure": {"cell": {"a": 7.038, "c": 19.577}, "sites": [["Tl", "3a", 0, 0, 0], ["Bi", "3b", 0, 0, 0.5], ["Cu", "6c", 0, 0, 0.24], ["Cl", "18f", 0.0039, 0.3715, 0.912]], "relaxed_in": "r²SCAN+rVV10", "starting_structure": "a calculated one from the Alexandria database"}, "ground_state": {"method": "r²SCAN+rVV10", "program": "dft", "energy_above_hull_meV_per_atom": 68, "band_gap_eV": 2.18, "band_gap_with_spin_orbit_eV": 1.32, "magnetic_order": "none"}, "run_times": {"this_property": ["HSE06 single point with band energies (10 atoms, 50 k-points, bands at 2 k-points): 23 s on 16 vCPUs (Intel Xeon).", "HSE06 single point (10 atoms, 16 k-points): 4 s on 16 vCPUs (AMD EPYC).", "HSE06+SOC single point (10 atoms, 16 k-points): 37 s on 16 vCPUs (Intel Xeon).", "Together these used 17 vCPU-minutes."]}}